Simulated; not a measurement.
{"formula": "GaSiSe3", "space_group": "P-31m", "property": "Bader charges", "method": {"name": "r²SCAN+rVV10, with Bader's analysis of the density", "program": "our DFT code", "known_error": "In our tests on over 100 crystals, our DFT code's and VASP's mean charges of an element differed by 0.01 e in the median, and by about 0.3 e at most, in perchlorates, where our DFT code's match a calculation with all the electrons."}, "notes": ["A Bader charge is not an oxidation state: in a salt it's usually smaller, and in an alloy it also counts how the atoms share the space.", "Our own script averages the atoms' charges, and gives any maximum of the density on a bond between two like atoms of a non-metal or metalloid to those atoms.", "The remaining notes are on the crystal's structure and ground state.", "The gap in r²SCAN+rVV10 is typically 20 to 30% too narrow, by our tests."], "values": {"mean_charges_e": {"Ga": 1.09, "Si": 1.65, "Se": -0.91}, "mean_basin_volumes_Å3": {"Ga": 12.7, "Si": 10.4, "Se": 30.7}}, "structure": {"cell": {"a": 6.315, "c": 6.682}, "sites": [["Ga", "2c", "1/3", "2/3", 0], ["Si", "2e", 0, 0, 0.1688], ["Se", "6k", 0.3505, 0, 0.2493]], "relaxed_in": "r²SCAN+rVV10", "starting_structure": "a calculated one from the Alexandria database"}, "ground_state": {"method": "r²SCAN+rVV10", "program": "our DFT code", "energy_above_hull_meV_per_atom": 58, "magnetic_order": "none"}, "run_times": {"this_property": ["Our DFT code, r²SCAN+rVV10 single point with Bader charges (10 atoms, 192 k-points): 26 s on 4 vCPUs (AMD EPYC)."]}}